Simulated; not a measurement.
{"formula": "Bi3GaS6", "space_group": "Cmc2_1", "property": "surface energy and band edges", "of": {"face": "(1 1 0)", "termination": "S, with Bi at 0.26 Å, S at 0.53 Å and S at 1.00 Å beneath it as cut"}, "method": {"name": "r²SCAN+rVV10 on a slab, with HSE06 for the band edges that are marked so", "program": "dft", "known_error": "In our tests on ten faces, ionisation energies were on average 0.4 eV off in HSE06 and 0.8 in r²SCAN, and up to 1.1 and 1.7 too low (MgO), and seven faces' affinities 0.3 and 0.4 eV off on average, and up to 0.9 and 1.2; the surface energy is untested."}, "notes": ["The band edges are the crystal's own, and leave out the face's states in the gap.", "The cut breaks 10.5 Bi–S (2.77 to 2.86 Å) bonds per nm², for the two new faces together.", "The slab is bare and stoichiometric. A learned potential (PET-OMat) chose its cut and starting positions, from which r²SCAN+rVV10 relaxed it, with its middle held. A reconstruction may have been missed.", "The remaining notes are on the crystal's structure and ground state.", "Without spin–orbit coupling, the gap in r²SCAN+rVV10 of a compound of Pb, Bi or Po can be far wider than the real one, as it is in PbTe and Bi₂Te₃.", "With spin–orbit coupling a gap in r²SCAN+rVV10 is usually too narrow, so it needn't be nearer the real one than the gap without."], "structure": {"cell": {"a": 10.984, "b": 13.597, "c": 6.538}, "sites": [["Bi", "4a", 0, 0.1019, 0], ["Bi", "8b", 0.1861, 0.3959, 0.0706], ["Ga", "4a", 0, 0.3022, 0.6146], ["S", "4a", 0, 0.2798, 0.2744], ["S", "4a", 0, 0.4553, 0.7572], ["S", "8b", 0.1608, 0.028, 0.2877], ["S", "8b", 0.1639, 0.2353, 0.7826]], "relaxed_in": "r²SCAN+rVV10", "starting_structure": "a calculated one from the Alexandria database", "slab": {"atoms": 60, "thickness_A": 25.6, "surface_cell": {"a": 6.54, "b": 8.74, "gamma": 90.0}}}, "values": {"surface_energy_J_per_m2": 0.43, "ionisation_energy_eV": 6.14, "electron_affinity_eV": 4.42, "ionisation_energy_hse06_eV": 6.4, "electron_affinity_hse06_eV": 4.26, "gap_at_face_eV": 1.46, "filled_surface_states_above_valence_top_eV": 0.26, "tensile_surface_stress_averaged_over_directions_N_per_m": 0.3, "outer_atoms_move_out_from_slab_middle_A": {"S": 0.11}}, "ground_state": {"method": "r²SCAN+rVV10", "program": "dft", "energy_above_hull_meV_per_atom": 34, "magnetic_order": "none"}, "notes_on_the_results": {"notes": ["The values leave out spin–orbit coupling, which takes the crystal's gap from 1.72 to 1.21 eV, and can move both band edges.", "Another cut of this face gives 0.41 J/m²."]}, "run_times": {"this_property": ["The learned potential PET-OMat, first guess at the structure, which DFT may not use (20 atoms): 13 s on 4 vCPUs (AMD EPYC).", "The learned potential PET-OMat, screening and relaxations of candidate slabs, 4 runs (at most 128 atoms): from 2.0 min (1 face) to 10 min (13 faces) on 16 vCPUs (AMD EPYC), summing to 19 min.", "r²SCAN+rVV10 relaxation in a fixed cell, 11 runs (cell with vacuum): from 24 s (40 atoms, 6 k-points, 5 steps) to 2.6 min (100 atoms, 3 k-points, 16 steps) on 16 vCPUs (AMD EPYC), summing to 9.9 min.", "r²SCAN+rVV10 relaxation in a fixed cell (60 atoms, 3 k-points, cell with vacuum, 8 steps): 3.2 min on 4 vCPUs (Intel Xeon Platinum 8488C).", "r²SCAN+rVV10 single point, 18 runs: from 11 s (40 atoms, 4 k-points, cell with vacuum) to 2.5 min (60 atoms, 49 k-points, cell with vacuum) on 16 vCPUs (AMD EPYC), summing to 12 min.", "r²SCAN+rVV10 single point, 6 runs: from 21 s (20 atoms, 48 k-points) to 47 s (40 atoms, 4 k-points, cell with vacuum) on 4 vCPUs, summing to 3.5 min.", "r²SCAN+rVV10 single point with band energies, 6 runs (cell with vacuum): from 65 s (60 atoms, 8 k-points, bands at 14 k-points) to 3.7 min (100 atoms, 8 k-points, bands at 14 k-points) on 16 vCPUs (AMD EPYC), summing to 11 min.", "r²SCAN+rVV10 single point with band energies, 2 runs (20 atoms, bands at 1 k-point): 18 s (16 k-points) and 25 s (36 k-points) on 4 vCPUs (AMD EPYC).", "HSE06 single point with band energies (20 atoms, 36 k-points, bands at 6 k-points): 45 s on 32 vCPUs (AMD EPYC).", "HSE06 single point, 5 runs (cell with vacuum): from 56 s (40 atoms, 4 k-points) to 2.0 min (60 atoms, 2 k-points) on 16 vCPUs (AMD EPYC), summing to 6.3 min.", "Together these used 16 vCPU-hours.", "These runs were for 7 cuts of its faces together."]}}